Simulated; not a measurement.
{"formula": "CaAgPO4", "space_group": "Cmcm", "property": "infrared spectrum", "method": {"name": "r²SCAN, from the harmonic vibrations at Γ and the Born charges", "program": "dft", "known_error": "In our tests of r²SCAN on 200 measured infrared and Raman lines of 41 crystals, half of the frequencies were within 1.6% and nine in ten within 7%, soft ones worst, but no intensity was compared with a measurement."}, "notes": ["By symmetry, the optical modes are 6Ag + 5B1g + 2B2g + 5B3g, seen in Raman spectra alone; 6B1u + 7B2u + 5B3u, seen in infrared spectra alone; and 3Au, seen in neither.", "Only a few kinds of bond are examined in naming a mode's motion, so it may also stretch others.", "The lines are at their harmonic, transverse frequencies. Stability away from Γ wasn't calculated. Intensities are areas, averaged over directions and for a mole of the formula as it's written. A relative one has the largest as 100, and is null where symmetry forbids the line. Brackets give the direction of the field that is absorbed. Only the main shares of the kinetic energy are given.", "The remaining notes are on the crystal's structure and ground state.", "r²SCAN puts Cu's and Ag's filled d levels too high, so such a compound's gap is typically 0.8 to 1.5 eV too narrow, and can close."], "caution": "Some of these results are doubtful; see the notes after them.", "values": {"infrared_active_lines": 18, "strongest_line_cm-1": 1027, "its_intensity_km_per_mol": 1031, "total_intensity_km_per_mol": 4539, "highest_polar_longitudinal_frequency_cm-1": 1116, "lines": [{"frequency_cm-1": 44, "symmetry": "B3g", "relative_intensity": null, "raman_active": true, "kinetic_energy": "Ag 78%, O 16%"}, {"frequency_cm-1": 56, "symmetry": "B1g", "relative_intensity": null, "raman_active": true, "kinetic_energy": "Ag 98%"}, {"frequency_cm-1": 66, "symmetry": "B1u (∥ c)", "relative_intensity": 0, "raman_active": false, "kinetic_energy": "Ag 34%, Ca 33%, O 30%"}, {"frequency_cm-1": 69, "symmetry": "B3u (∥ a)", "relative_intensity": 4, "raman_active": false, "kinetic_energy": "Ag 49%, O 35%"}, {"frequency_cm-1": 91, "symmetry": "Ag", "relative_intensity": null, "raman_active": true, "kinetic_energy": "Ag 95%"}, {"frequency_cm-1": 120, "symmetry": "Au", "relative_intensity": null, "raman_active": false, "kinetic_energy": "O 63%, Ca 37%", "motion": "turns PO₄ groups"}, {"frequency_cm-1": 130, "symmetry": "B3u (∥ a)", "relative_intensity": 1, "raman_active": false, "kinetic_energy": "O 75%, Ca 18%", "motion": "turns PO₄ groups"}, {"frequency_cm-1": 137, "symmetry": "B2u (∥ b)", "relative_intensity": 2, "raman_active": false, "kinetic_energy": "Ag 55%, O 20%"}, {"frequency_cm-1": 168, "symmetry": "B1g", "relative_intensity": null, "raman_active": true, "kinetic_energy": "O 98%", "motion": "turns PO₄ groups"}, {"frequency_cm-1": 188, "symmetry": "Au", "relative_intensity": null, "raman_active": false, "kinetic_energy": "Ca 62%, O 38%"}, {"frequency_cm-1": 198, "symmetry": "B1u (∥ c)", "relative_intensity": 3, "raman_active": false, "kinetic_energy": "Ca 67%, O 20%"}, {"frequency_cm-1": 200, "symmetry": "B1g", "relative_intensity": null, "raman_active": true, "kinetic_energy": "O 68%, P 32%", "motion": "shifts PO₄ groups"}, {"frequency_cm-1": 213, "symmetry": "Ag", "relative_intensity": null, "raman_active": true, "kinetic_energy": "O 66%, P 29%", "motion": "shifts PO₄ groups"}, {"frequency_cm-1": 216, "symmetry": "B3g", "relative_intensity": null, "raman_active": true, "kinetic_energy": "O 55%, P 24%, Ag 21%", "motion": "shifts PO₄ groups"}, {"frequency_cm-1": 220, "symmetry": "B1u (∥ c)", "relative_intensity": 24, "raman_active": false, "kinetic_energy": "Ca 44%, O 33%, P 16%"}, {"frequency_cm-1": 221, "symmetry": "B2g", "relative_intensity": null, "raman_active": true, "kinetic_energy": "O 100%", "motion": "turns PO₄ groups"}, {"frequency_cm-1": 236, "symmetry": "B3u (∥ a)", "relative_intensity": 35, "raman_active": false, "kinetic_energy": "Ca 57%, O 39%"}, {"frequency_cm-1": 270, "symmetry": "B2u (∥ b)", "relative_intensity": 42, "raman_active": false, "kinetic_energy": "Ca 68%, O 27%"}, {"frequency_cm-1": 272, "symmetry": "B3g", "relative_intensity": null, "raman_active": true, "kinetic_energy": "O 91%", "motion": "turns PO₄ groups"}, {"frequency_cm-1": 282, "symmetry": "B1u (∥ c)", "relative_intensity": 6, "raman_active": false, "kinetic_energy": "O 60%, Ca 37%", "motion": "turns PO₄ groups"}, {"frequency_cm-1": 291, "symmetry": "B2u (∥ b)", "relative_intensity": 1, "raman_active": false, "kinetic_energy": "Ca 97%"}, {"frequency_cm-1": 396, "symmetry": "Au", "relative_intensity": null, "raman_active": false, "kinetic_energy": "O 99%", "motion": "bends PO₄ groups"}, {"frequency_cm-1": 416, "symmetry": "B2g", "relative_intensity": null, "raman_active": true, "kinetic_energy": "O 100%", "motion": "bends PO₄ groups"}, {"frequency_cm-1": 428, "symmetry": "Ag", "relative_intensity": null, "raman_active": true, "kinetic_energy": "O 99%", "motion": "bends PO₄ groups"}, {"frequency_cm-1": 449, "symmetry": "B2u (∥ b)", "relative_intensity": 0, "raman_active": false, "kinetic_energy": "O 97%", "motion": "bends PO₄ groups"}, {"frequency_cm-1": 515, "symmetry": "B3u (∥ a)", "relative_intensity": 10, "raman_active": false, "kinetic_energy": "O 68%, P 30%", "motion": "bends PO₄ groups"}, {"frequency_cm-1": 522, "symmetry": "B1g", "relative_intensity": null, "raman_active": true, "kinetic_energy": "O 73%, P 27%", "motion": "bends PO₄ groups"}, {"frequency_cm-1": 554, "symmetry": "B2u (∥ b)", "relative_intensity": 17, "raman_active": false, "kinetic_energy": "O 71%, P 28%", "motion": "bends PO₄ groups"}, {"frequency_cm-1": 560, "symmetry": "Ag", "relative_intensity": null, "raman_active": true, "kinetic_energy": "O 74%, P 26%", "motion": "bends PO₄ groups"}, {"frequency_cm-1": 566, "symmetry": "B1u (∥ c)", "relative_intensity": 15, "raman_active": false, "kinetic_energy": "O 72%, P 26%", "motion": "bends PO₄ groups"}, {"frequency_cm-1": 579, "symmetry": "B3g", "relative_intensity": null, "raman_active": true, "kinetic_energy": "O 81%, P 19%", "motion": "bends PO₄ groups"}, {"frequency_cm-1": 920, "symmetry": "B2u (∥ b)", "relative_intensity": 15, "raman_active": false, "kinetic_energy": "O 92%", "motion": "stretches P–O"}, {"frequency_cm-1": 929, "symmetry": "Ag", "relative_intensity": null, "raman_active": true, "kinetic_energy": "O 93%", "motion": "stretches P–O"}, {"frequency_cm-1": 934, "symmetry": "B1g", "relative_intensity": null, "raman_active": true, "kinetic_energy": "O 59%, P 41%", "motion": "stretches P–O antisymmetrically"}, {"frequency_cm-1": 934, "symmetry": "B3u (∥ a)", "relative_intensity": 91, "raman_active": false, "kinetic_energy": "O 57%, P 43%", "motion": "stretches P–O antisymmetrically"}, {"frequency_cm-1": 1020, "symmetry": "Ag", "relative_intensity": null, "raman_active": true, "kinetic_energy": "O 65%, P 35%", "motion": "stretches P–O antisymmetrically"}, {"frequency_cm-1": 1027, "symmetry": "B1u (∥ c)", "relative_intensity": 100, "raman_active": false, "kinetic_energy": "O 59%, P 41%", "motion": "stretches P–O antisymmetrically"}, {"frequency_cm-1": 1037, "symmetry": "B2u (∥ b)", "relative_intensity": 75, "raman_active": false, "kinetic_energy": "O 66%, P 34%", "motion": "stretches P–O antisymmetrically"}, {"frequency_cm-1": 1076, "symmetry": "B3g", "relative_intensity": null, "raman_active": true, "kinetic_energy": "O 57%, P 43%", "motion": "stretches P–O antisymmetrically"}]}, "structure": {"cell": {"a": 5.625, "b": 9.147, "c": 6.992}, "sites": [["Ag", "4c", 0, 0.3144, 0.25], ["Ca", "4a", 0, 0, 0], ["P", "4c", 0, 0.6554, 0.25], ["O", "8f", 0, 0.2467, 0.5721], ["O", "8g", 0.2236, 0.5541, 0.25]], "relaxed_in": "r²SCAN", "starting_structure": "a calculated one, made by putting other elements into a structure from the Materials Project or the Crystallography Open Database and relaxing it with the learned potential PET-OMat"}, "ground_state": {"method": "r²SCAN", "program": "dft", "energy_above_hull_meV_per_atom": 21, "magnetic_order": "none"}, "notes_on_the_results": {"notes": ["The second strongest line, at 934 cm⁻¹, is 91% as strong as the strongest, so a small error could make them change places.", "The Born charges, as means over directions and each element's atoms, are 1.35 for Ag, 2.57 for Ca, 3.56 for P and −1.87 for O. A line's dipole needn't follow from the mean Born charges, since their principal values run from −2.74 to −1.28 for O."]}, "run_times": {"this_property": ["r²SCAN DFPT Γ-point phonons, permittivity and Born charges with their ground state (14 atoms, 60 k-points, further k-points of its own for the field's response): 35 s on 16 vCPUs (AMD EPYC)."]}}